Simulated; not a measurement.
{"formula": "YPd6Au6", "space_group": "Immm", "property": "optical response and colour of a metal", "method": {"name": "r²SCAN", "program": "dft", "known_error": "In our tests on 21 metals, its reflectance near 633 nm missed the measured one by 4 percentage points in the median, but by 19 to 28 in copper, TiN and AuAl₂, and in an earlier test by 38 in VN."}, "notes": ["The spectrum is that of independent particles, without local fields or spin–orbit coupling. The free electrons' damping isn't calculated, but taken as 0.1 eV. The transitions between bands are smeared by 0.1 eV, and their lifetimes, which would smooth peaks and dips, are left out.", "A reflectance is a flat surface's at normal incidence, and the colour is that of its mirror reflection in daylight. They and ε are means over polarisations. The film is free-standing and has that mean ε, and the sunlight is AM1.5G. The sphere is far smaller than the wavelength, and a value for a range is a mean over photon energy.", "r²SCAN puts the filled d bands of Au too high, so any transitions from them begin too low, in a true metal by some tenths of an eV.", "The lowest plasmon is taken as the first energy at which ε₁ rises through zero with an ε₂ under 2, or under 5 if that zero is sharp."], "values": {"unscreened_plasma_energy_of_free_electrons_eV": 4.7, "least_unscreened_plasma_energy_over_polarisations_eV": 4.63, "polarisation_of_plasmon_and_onset": "none, as they are those of the mean ε", "lowest_plasmon_eV": null, "interband_onset_eV": null, "reflectance_percent": {"450 nm": 50, "550 nm": 57, "633 nm": 60, "650 nm": 60}, "permittivity_at_633_nm": {"ε1": -6.6, "ε2": 18}, "interband_ε2": {"0.5 eV": 103, "0.75 eV": 53, "1 eV": 28, "1.25 eV": 22, "1.5 eV": 18, "2 eV": 17, "3 eV": 11, "5 eV": 5.8}, "plasmonic_quality_−ε1/ε2_at_633_nm": 0.37, "colour_CIELAB": {"L*": 80, "a*": 0, "b*": 6, "C*": 7}, "sunlight_absorbed_by_an_opaque_piece_percent": 36, "daylight_through_a_10_nm_film_percent": 28, "width_of_hyperbolic_range_eV": 0.0, "absorption_of_a_small_sphere_in_water_um2_per_um3": {"400 to 700 nm": 20, "700 to 1350 nm": 5.7}, "mean_interband_ε2_from_800_to_2500_nm": 39}, "structure": {"cell": {"a": 5.4, "b": 9.128, "c": 9.291}, "sites": [["Y", "2a", 0, 0, 0], ["Pd", "4h", 0, 0.2603, 0.5], ["Pd", "8k", 0.25, 0.25, 0.25], ["Au", "4g", 0, 0.3289, 0], ["Au", "4i", 0, 0, 0.3408], ["Au", "4j", 0.5, 0, 0.1826]], "relaxed_in": "r²SCAN", "starting_structure": "a calculated one from the Alexandria database"}, "ground_state": {"method": "r²SCAN", "program": "dft", "energy_above_hull_meV_per_atom": 72, "magnetic_order": "none"}, "notes_on_the_results": {"notes": ["The free electrons' plasma energy is 4.70 eV (4.6 along a, 4.6 along b and 4.8 along c). The mean ε₁ first rises through zero at 7.78 eV, but with an ε₂ of 2.6 that is too damped to count as a plasmon. With such a loss a zero counts only if its width is under a fifth of its energy, and this one's width is 4.20 eV. The mean ε has no plasmon up to 24 eV.", "The mean ε₂ of the transitions between bands is already over 1 at 0.3 eV, the lowest energy that is looked at, so no onset is given.", "At 633 nm, depending on the polarisation, it reflects 58% along a, 63% along b and 60% along c, a contrast of 5 points.", "The absorption of a small sphere of it in water has no strong, clear peak between 0.5 and 5 eV, but rises to 82 μm² per μm³ by 5 eV. The sphere's plasmon needs ε₁ near −3.5 and a small ε₂.", "From 7.33 eV to 8 eV, the highest that is looked at, ε₁ is negative for one polarisation and positive for another. But to count as hyperbolic it has to be larger in size than ε₂ in both, and no such range is 0.05 eV wide. Within that stretch it comes nearest at 7.66 eV, where ε is −0.39 + 2.7i along a, 0.38 + 2.6i along b and −0.36 + 3.0i along c."]}, "run_times": {"this_property": ["r²SCAN single point with independent-particle optics (13 atoms, 256 k-points, 128-point k-mesh for the optics, 221 bands, k·p interpolation between the k-points): 7.4 min on 4 vCPUs (Intel Xeon)."]}}